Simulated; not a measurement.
{"formula": "Li3CoGa3O8", "space_group": "R-3m", "property": "magnetic ground state among collinear orders", "method": {"name": "r²SCAN+U (U = 2.3 eV on Co)", "program": "dft", "known_error": "On oxides and halides with a U in our tests, it told rightly whether a magnet has a net moment or is an antiferromagnet in 158 of 184, missed measured ordered moments by 0.3 μB on average, and gave an order to 10 of 11 that really have none. Its competing phases and elements may have used any of our builds. Put on one zero, their energies agreed within 0.13 meV per atom in nine of ten, but about one magnetic run in fifty ended in another state."}, "notes": ["The moments are spins alone, and a site's is that within a sphere whose radius is about 0.4 of its atom's shortest bond.", "In our tests on oxides, the gap in r²SCAN with a U missed measured ones by 0.5 eV on average, and was about as often too wide as too narrow."], "caution": "Some of these results are doubtful; see the notes after them.", "values": {"magnetic_order": "antiferromagnetic", "kind_of_order_is_decided_in_this_method": false, "net_moment_μB_per_formula_unit": 0.0, "site_moments_μB": {"Co": [1.03, -1.03]}, "list_of_orders": [{"order": "the ground state's order (spins opposed in 2/3 of the Co–Co pairs at 5.78 Å and 2/3 at 5.83 Å)", "energy_meV_per_magnetic_atom": -0.3}, {"order": "spins opposed in 2/3 of the Co–Co pairs at 5.78 Å and 1/3 at 5.83 Å", "energy_meV_per_magnetic_atom": -0.3}, {"order": "spins opposed in none of the Co–Co pairs at 5.78 Å and all at 5.83 Å", "energy_meV_per_magnetic_atom": -0.2}, {"order": "parallel spins", "energy_meV_per_magnetic_atom": 0}]}, "structure": {"cell": {"a": 5.78, "c": 14.356}, "sites": [["Li", "9d", 0.5, 0, 0.5], ["Co", "3a", 0, 0, 0], ["Ga", "9e", 0.5, 0, 0], ["O", "6c", 0, 0, 0.2593], ["O", "18h", 0.1582, 0.8418, 0.0713]], "relaxed_in": "r²SCAN+U (U = 2.3 eV on Co)", "starting_structure": "a calculated one from the Alexandria database"}, "ground_state": {"method": "r²SCAN+U", "program": "dft", "energy_above_hull_meV_per_atom": 53}, "notes_on_the_results": {"notes": ["By their coarse meshes of k-points, the list's energies can be several meV off.", "The lowest orders that were compared lie within 1 meV per magnetic atom of each other, so in this method the crystal would order only below about 10 K, if at all, unless other pairs of spins couple more strongly.", "The magnetic order is undecided, since the lowest states are too close to rank with confidence. One of them has a net moment of 1.0 μB per formula unit, and the values are for another. Spins are opposed in 2/3 of the Co–Co pairs at 5.78 Å and in 2/3 at 5.83 Å. The spins form alternating (012) layers, 4.1 Å apart.", "This is the lowest state found from nine collinear starts. The list's distances and energies, per Co, are from rougher runs with fewer k-points, on the structure relaxed from parallel spins. With the full k-points, and relaxed only where that promised a gain, this state lies 0.3 meV per Co below parallel spins. Relaxing this order promised next to no gain, so its structure is the one to which the parallel start relaxed. The gap depends on the order: in r²SCAN+U and on the same k-points, another state, with a net moment of 1.0 μB per formula unit, has a gap that is 0.19 eV narrower. The list leaves out the state without moments, which lies at +829.", "The electrons with a U may settle in several states, and this is the lowest that a search found in this cell."]}}